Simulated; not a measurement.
{"formula": "MgS", "space_group": "Fm-3m", "property": "barrier to an ion's migration", "of": {"ion": "Mg", "charge": 2, "mechanism": "interstitial", "path": "the easiest"}, "method": {"name": "r²SCAN in a supercell, on paths from nudged elastic bands in the learned potential PET-MAD", "program": "The DFT code, with UPET 0.3.1 and ASE 3.30 for the paths", "known_error": "For insulators' own interstitials we have compared only four barriers with measurements, and plain r²SCAN was 0.2 to 0.4 eV too low for F in three fluorites, and 0.06 for Ag in AgBr."}, "notes": ["The barrier is the least energy, above the lowest form of one isolated interstitial, at which the hops that were found join into an endless path. The energy to make the interstitial, its binding to other defects, and zero-point motion are left out.", "The supercell has 54 atoms and repeats every 11.0 Å, with the crystal's lattice held. The interstitial is made by adding Mg²⁺, against a uniform background charge, so no polaron goes with it.", "The potential's own values and the hops' lengths come from structures that the learned potential PET-MAD relaxed and DFT didn't. The potential was trained on r²SCAN, and has no notion of charge.", "Within one search, any second potential only recalculates the energies, with no atom moved, and its figures aren't given here.", "Fixed settings of the search for hops, unless a run says otherwise: BFGS relaxes the defect's forms to 0.015 eV/Å or for 150 steps, whichever comes first. A band starts with 5 to 9 images between its ends, and has springs of 1 eV/Å² and the improved tangent. FIRE moves it to 0.3 eV/Å or for 25 steps, and then, with its top image climbing and looser limits for the others, to 0.04 eV/Å or for 80 steps. A band that passes a resting place is split there. A top image that hasn't settled is then moved on its own, by BFGS. A hop is given up if its ends relax to other places, if over 0.12 eV/Å is left on its top image, or if an atom jumps over 2.2 Å between images. In a larger cell BFGS relaxes each form and saddle to 0.01 eV/Å or for 110 steps, with a saddle kept from moving along its band. Any band still running 120 minutes into the search is stopped, and so is any relaxation at 180 minutes.", "Fixed settings of DFT's correction of a hop: it takes up to 10 quasi-Newton steps, which start from the potential's force constants and move no atom over 0.2 Å. They end once the next is predicted to change the energy by under 0.02 eV, or 0.06 after the last that is allowed, and that change is added. A saddle whose first forces reach 0.15 eV/Å (rms) is also tested by a step off it, if any step is left.", "The remaining notes are on the crystal's structure and ground state.", "The gap in r²SCAN is typically 20 to 30% too narrow, by our tests."], "caution": "Some of these results are doubtful; see the notes after them.", "structure": {"cell": {"a": 5.204}, "sites": [["Mg", "4a", 0, 0, 0], ["S", "4b", 0.5, 0.5, 0.5]], "relaxed_in": "r²SCAN", "starting_structure": "a measured one from the Crystallography Open Database"}, "values": {"barrier_eV": 0.57, "path_crosses_the_crystal": "in all three directions", "hops_calculated_in_DFT": [{"between": "two like interstitial sites", "atoms_move_by_Å": [2.25, 2.25], "saddle_above_the_lowest_form_eV": 0.57}], "neighbours_of_the_ion_that_moves_farthest": {"at_the_limiting_saddle": "3 S at 2.28 Å, 1 more S at 2.80 Å and 4 Mg at 2.85 to 2.96 Å", "nearest_other_atom_there": "S at 3.76 Å", "nearest_S_there_had_they_not_moved": "2.12 Å"}, "by_the_learned_potential_alone": {"barrier_without_size_correction_eV": null, "energies_along_the_limiting_hop_without_size_correction_eV": [0.0, 0.15, 0.46, 0.63, 0.46, 0.15, 0.0], "limiting_hop_bows_by_Å": 0.0}}, "ground_state": {"method": "r²SCAN", "program": "dft", "energy_above_hull_meV_per_atom": 0, "magnetic_order": "none"}, "notes_on_the_results": {"notes": ["As the potential relaxes it in this supercell, without DFT, the interstitial is at (0.25, 0.25, 0.25), with 4 S at 2.30 Å and 4 Mg at 2.71 Å.", "For the interstitial, DFT's energy is that of a structure which the potential relaxed and DFT didn't, since DFT's forces on it were already small.", "The barrier isn't corrected for the strain between the defect and its periodic copies, which is often worth 0.1 eV. The potential's correction, from a cell of 324 atoms (19.1 Å), wasn't applied, since its energies, on structures that it relaxed and DFT didn't, shift there against each other by up to 0.17 eV, which is more than strain would explain, so the cell's size may matter more than usual. By a sum over point charges, the charge's interaction with its copies makes the barrier too high by about 0.6 eV divided by the static permittivity, which wasn't calculated.", "On the potential's interstitial and saddle, r²SCAN found forces of 0.04 eV/Å (rms). Relaxing the saddle in r²SCAN moved atoms by up to 0.06 Å. That took 1 step for the saddle.", "The potential's own barrier has no value, since the top of a hop that may decide the barrier changes from 0.63 to 0.45 eV between supercells of 54 and 324 atoms. Taken as they stand, its energies give 0.63 eV in this supercell.", "The search follows a limited number of forms and hops, and can miss a lower path. Of 5 candidate hops, 2 were followed to a saddle, and 1 of those proved to be several hops in a row.", "The remaining notes are on the crystal's structure and ground state.", "Learned potentials relaxed some other structures of this formula and put them higher, and DFT didn't calculate them, so one may still be lower."]}, "run_times": {"this_property": ["The learned potential PET-MAD, relaxations and nudged elastic bands for an interstitial's hops (55 atoms, at least 2 paths, minima and saddles relaxed again with 325 atoms): 3.4 min on 16 vCPUs (AMD EPYC).", "The learned potential PET-MAD, finite-difference Hessian to precondition DFT's steps, 2 runs (55 atoms): 46 to 49 s each on 4 vCPUs (AMD EPYC).", "r²SCAN single point, 3 runs (55 atoms, 1 k-point, charged cell): 8 to 14 s each on 4 vCPUs (AMD EPYC), summing to 30 s.", "Together these used 62 vCPU-minutes."]}}